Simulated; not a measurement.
{"formula": "C18H15NO3", "space_group": "P-1", "property": "relaxed structure and formation energy", "method": {"name": "r²SCAN+rVV10", "program": "dft", "known_error": "On molecular and organic crystals with hydrogen in our tests, none with a Hubbard U, it put 14 formation energies 0.1 eV per atom below their measured enthalpies, and made volumes 5% too small, on average. Its competing phases and elements may have used any of our builds. Put on one zero, their energies agreed within 0.13 meV per atom in nine of ten, but about one magnetic run in fifty ended in another state."}, "notes": ["The hull is built from a list of measured and predicted phases of these elements, in the same method. Most of those were relaxed by a learned potential and then loosely by DFT, which in a few left the potential's cell as it was.", "The formation energy leaves out zero-point energy, which matters with so much hydrogen, and in our tests those of compounds rich in N–H bonds lay 0.06 to 0.19 eV per atom below their measured enthalpies.", "The cohesive energy is relative to free atoms, and not to free molecules.", "An organic compound can lie far above the hull and still keep, since its bonds change only over high barriers.", "The groups are judged by their atoms' distances, and leave out bonds to metals.", "A label such as C1 counts that element's sites, in the structure's order.", "The formation energy is relative to graphite, H₂ molecules, O₂ molecules and N₂ molecules.", "Our list of phases has no other structure of this formula, so none was compared.", "In a crystal of molecules, the gap in r²SCAN+rVV10 was typically 35 to 45% narrower than by G₀W₀ in our tests."], "structure": {"cell": {"a": 8.133, "b": 9.344, "c": 9.897, "alpha": 81.45, "beta": 85.16, "gamma": 65.93}, "sites": [["C", "2i", 0.0186, 0.1434, 0.1163], ["C", "2i", 0.0189, 0.4487, 0.8171], ["C", "2i", 0.0456, 0.6463, 0.072], ["C", "2i", 0.0775, 0.2312, 0.0133], ["C", "2i", 0.1647, 0.8207, 0.8633], ["C", "2i", 0.1819, 0.3954, 0.5948], ["C", "2i", 0.2089, 0.5448, 0.5846], ["C", "2i", 0.2287, 0.6133, 0.0533], ["C", "2i", 0.2197, 0.1433, 0.5125], ["C", "2i", 0.2523, 0.2858, 0.4962], ["C", "2i", 0.2879, 0.6992, 0.9484], ["C", "2i", 0.2796, 0.8934, 0.4167], ["C", "2i", 0.3036, 0.0342, 0.4106], ["C", "2i", 0.3593, 0.7928, 0.3187], ["C", "2i", 0.3637, 0.3161, 0.3842], ["C", "2i", 0.4093, 0.0706, 0.3044], ["C", "2i", 0.4656, 0.8317, 0.2135], ["C", "2i", 0.4917, 0.9703, 0.2055], ["H", "2i", 0.0746, 0.2553, 0.6991], ["H", "2i", 0.091, 0.4377, 0.214], ["H", "2i", 0.1146, 0.0472, 0.1812], ["H", "2i", 0.1254, 0.4741, 0.8549], ["H", "2i", 0.1349, 0.6154, 0.665], ["H", "2i", 0.1653, 0.6136, 0.4855], ["H", "2i", 0.2204, 0.2056, 1], ["H", "2i", 0.2097, 0.8876, 0.7809], ["H", "2i", 0.1953, 0.8675, 0.499], ["H", "2i", 0.3239, 0.5212, 0.1223], ["H", "2i", 0.3516, 0.5208, 0.5894], ["H", "2i", 0.3412, 0.6837, 0.323], ["H", "2i", 0.4304, 0.6715, 0.932], ["H", "2i", 0.4251, 0.9976, 0.8743], ["H", "2i", 0.472, 0.2479, 0.863], ["O", "2i", 0.1248, 0.1094, 0.6075], ["O", "2i", 0.4027, 0.43, 0.3577], ["O", "2i", 0.4365, 0.2064, 0.2919], ["N", "2i", 0.0884, 0.3608, 0.7001]], "relaxed_in": "r²SCAN+rVV10", "before_relaxation": {"source": "a measured one from the Crystallography Open Database", "space_group": "P-1", "cell": {"a": 8.385, "b": 9.403, "c": 9.871, "alpha": 81.6, "beta": 85.35, "gamma": 66.75}, "sites": [["C", "2i", 0.0093, 0.1438, 0.1085], ["C", "2i", 0.0179, 0.4471, 0.8121], ["C", "2i", 0.0471, 0.6445, 0.0756], ["C", "2i", 0.0688, 0.2263, 0.0025], ["C", "2i", 0.1652, 0.8089, 0.8605], ["C", "2i", 0.187, 0.3902, 0.594], ["C", "2i", 0.2132, 0.5396, 0.5848], ["C", "2i", 0.222, 0.5998, 0.0447], ["C", "2i", 0.2254, 0.1404, 0.5095], ["C", "2i", 0.2576, 0.2813, 0.4952], ["C", "2i", 0.2809, 0.6805, 0.9371], ["C", "2i", 0.2815, 0.8942, 0.4087], ["C", "2i", 0.3058, 0.0334, 0.4057], ["C", "2i", 0.3577, 0.797, 0.3093], ["C", "2i", 0.3668, 0.3134, 0.3838], ["C", "2i", 0.4077, 0.0712, 0.3009], ["C", "2i", 0.46, 0.8377, 0.2055], ["C", "2i", 0.4863, 0.9744, 0.2], ["H", "2i", 0.0763, 0.2718, 0.6988], ["H", "2i", 0.0776, 0.4573, 0.2204], ["H", "2i", 0.088, 0.0562, 0.1588], ["H", "2i", 0.1046, 0.475, 0.8478], ["H", "2i", 0.1472, 0.5978, 0.6568], ["H", "2i", 0.1752, 0.5998, 0.4977], ["H", "2i", 0.1874, 0.1948, 0.9837], ["H", "2i", 0.2048, 0.863, 0.7885], ["H", "2i", 0.2134, 0.8668, 0.4783], ["H", "2i", 0.3015, 0.5145, 0.0967], ["H", "2i", 0.3342, 0.5171, 0.594], ["H", "2i", 0.3407, 0.7046, 0.3118], ["H", "2i", 0.3993, 0.6478, 0.9165], ["H", "2i", 0.4452, 0.9987, 0.8695], ["H", "2i", 0.4885, 0.2281, 0.8612], ["O", "2i", 0.1332, 0.1049, 0.6038], ["O", "2i", 0.4048, 0.426, 0.3585], ["O", "2i", 0.4368, 0.2062, 0.2903], ["N", "2i", 0.094, 0.356, 0.6979]]}}, "values": {"formation_energy_eV_per_atom": -0.17, "energy_above_hull_meV_per_atom": 183, "cohesive_energy_eV_per_atom": 5.23, "band_gap_eV": 3.15, "gap_is_direct": false, "least_direct_gap_eV": 3.16, "density_g_per_cm3": 1.44, "volume_Å3_per_atom": 9.17, "magnetic_order": "none", "covalent_groups_of_non_metals_per_formula_unit": {"C18H15NO3": 1}, "dimensions_of_bonding": 0, "is_polar": false, "nearest_neighbours_Å": {"H–N": 1.04, "C–H": 1.08, "C–O": 1.22, "C–N": 1.32, "C–C": 1.38}, "neighbours": {"C1, C4, C5, C8, C11, C12, C14, C17 and C18": "1 H at 1.08 to 1.09 Å and 2 C at 1.38 to 1.40 Å (C–C–C 119 to 121°)", "C2": "2 H at 1.09 Å (107° apart), 1 N at 1.46 Å and 1 C at 1.50 Å (N–C–C 110°)", "C3, C10 and C13": "3 C at 1.39 to 1.50 Å", "C6": "1 N at 1.32 Å and 2 C at 1.43 and 1.49 Å", "C7": "3 H at 1.09 Å and 1 C at 1.49 Å", "C9 and C16": "1 O at 1.25 to 1.36 Å and 2 C at 1.39 to 1.46 Å", "C15": "2 O at 1.22 and 1.39 Å and 1 C at 1.44 Å", "H1": "1 N at 1.04 Å, facing 1 O at 1.64 Å (N–H···O 142°)", "H2, H3, H4, H5, H6, H7, H8, H9, H10, H11, H12, H13, H14 and H15": "1 C at 1.08 to 1.09 Å", "O1 and O2": "1 C at 1.22 to 1.25 Å", "O3": "2 C at 1.36 and 1.39 Å (123° apart)", "N": "1 H at 1.04 Å and 2 C at 1.32 and 1.46 Å (C–N–C 126°)"}, "lowest_mixture_of_other_formulas": [{"formula": "C", "share_of_atoms": 0.446}, {"formula": "CH4", "space_group": "I-43m", "share_of_atoms": 0.203, "formation_energy_eV_per_atom": -0.258, "structure_is_from": "the Materials Project"}, {"formula": "NH3·H2O", "space_group": "Pbca", "share_of_atoms": 0.189, "formation_energy_eV_per_atom": -0.675}, {"formula": "H2O", "space_group": "R-3", "share_of_atoms": 0.162, "formation_energy_eV_per_atom": -1.067, "structure_is_from": "the Materials Project"}], "energy_above_that_mixture_meV_per_atom": 183}, "measured": ["Measured at 193 K: a = 8.385 Å, b = 9.403 Å, c = 9.871 Å, α = 81.60°, β = 85.35° and γ = 66.75° (Acta Crystallographica E, 2006; COD 2211052). The relaxed volume is 4.0% smaller. In the measured cell, the relaxed fractional coordinates put every atom but H within 0.25 Å of its measured place, and every H within 0.46 Å. A measured place of H is often rough, above all where it was found with X-rays, which hardly see H and put it too near the atom that it is bonded to."], "notes_on_the_results": {"notes": ["DFT reaches this structure both by itself and after a learned potential has taken the relaxation's first steps. No distortion of lower symmetry was looked for, except any that an order of spins or orbitals brings, so the crystal may be unstable against one.", "The strongest bonds, judged by their lengths, form separate C₁₈H₁₅O₃N groups, and the shortest contact between those is H–H at 2.17 Å. Between atoms other than H it is C–O at 3.23 Å.", "No moments survive from a start with parallel spins.", "The band gap is indirect, from a point near k = (0.43, 0.59, 0.4) to the zone-boundary point k = (0.5, 0, 0). The least direct gap lies at a point near k = (0.42, 0.7, 0.32). Here k is in the reciprocal axes of the conventional cell."]}, "run_times": {"relaxation_and_ground_state": ["The learned potential PET-MAD, first guess at the structure, which DFT may not use (74 atoms): 33 s on 4 vCPUs (Intel Xeon).", "r²SCAN+rVV10 single point, 2 runs (74 atoms, 18 k-points, spin-polarised): 26 to 28 s each on 16 vCPUs (Intel Xeon).", "r²SCAN+rVV10 relaxation, 4 runs (74 atoms): from 21 s (18 k-points, 2 steps) to 89 s (18 k-points, 18 steps) on 16 vCPUs (Intel Xeon), summing to 3.6 min.", "r²SCAN+rVV10 single point with band energies, 3 runs (74 atoms, 18 k-points): from 37 s (bands at 30 k-points) to 85 s (bands at 98 k-points) on 16 vCPUs (Intel Xeon), summing to 3.4 min.", "Together these used 2.1 vCPU-hours."]}}